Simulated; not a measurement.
{"formula": "Ca3BN3", "space_group": "P6_3/m", "property": "electric field gradients and quadrupole couplings", "method": {"name": "r²SCAN", "program": "dft", "known_error": "In our tests on 74 crystals, 83 quadrupole couplings of various elements lay typically 10% from the measured ones, and within 25% four times in five, though small ones can be far off."}, "notes": ["The gradients are for atoms at rest. Vzz is the tensor's principal value of largest size. A coupling is the size of eQVzz/h, for the isotope's tabulated quadrupole moment Q (Stone, IAEA, INDC(NDS)-0833, 2021).", "The remaining notes are on the crystal's structure and ground state.", "The gap in r²SCAN is typically 20 to 30% too narrow, by our tests."], "caution": "The crystal's structure or ground state is in some doubt; see the notes after the results.", "values": {"sites": {"Ca": {"Vzz_1e21_V_per_m2": 5.71, "asymmetry": 0.26, "isotope": "43Ca", "quadrupole_coupling_size_MHz": 5.63, "highest_NQR_line_MHz": 1.2}, "B": {"Vzz_1e21_V_per_m2": 2.34, "asymmetry": 0.0, "Vzz_axis": "along c", "isotope": "11B", "quadrupole_coupling_size_MHz": 2.3, "highest_NQR_line_MHz": 1.15}, "N": {"Vzz_1e21_V_per_m2": -3.55, "asymmetry": 0.45, "isotope": "14N", "quadrupole_coupling_size_MHz": 1.76, "highest_NQR_line_MHz": 1.51}}}, "structure": {"cell": {"a": 6.781, "c": 4.948}, "sites": [["Ca", "6h", 0.3658, 0.0769, 0.25], ["B", "2c", "1/3", "2/3", 0.25], ["N", "6h", 0.1216, 0.6915, 0.25]], "relaxed_in": "r²SCAN", "starting_structure": "a calculated one from the Alexandria database"}, "ground_state": {"method": "r²SCAN", "program": "dft", "energy_above_hull_meV_per_atom": 78, "magnetic_order": "none"}, "notes_on_the_results": {"notes": ["By Löwdin's projections, B's p orbital along the axis of Vzz holds 0.66 electrons, and the two across it 0.73 each on average. These counts move charge from anions to cations, so they compare only between sites with like neighbours, and to about 0.03 electron. In our tests an imbalance of under 0.2 electron followed the gradient poorly.", "The remaining notes are on the crystal's structure and ground state.", "The crystal lies 78 meV per atom above another structure of this formula, a measured one (COD 1511018) in space group P4/mmm."]}, "run_times": {"this_property": ["r²SCAN single point with electric field gradients (14 atoms, 288 k-points): 8 s on 4 vCPUs (AMD EPYC).", "r²SCAN single point (14 atoms, 288 k-points): 11 s on 4 vCPUs (AMD EPYC).", "Together these used 76 vCPU-seconds."]}}